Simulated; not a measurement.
{"formula": "Ba4MgSi2N6", "space_group": "Fddd", "property": "point defect", "of": {"defect": "K on Ba's site", "site": ["Ba", "16g", 0.125, 0.125, 0.4749]}, "method": {"name": "HSE06 supercell at one k-point, with the atoms held where r²SCAN left them after a search in PBEsol, and corrected for its size", "program": "VASP 6.6.1, with our DFT code for the band gap and the permittivities, and pydefect 0.10.1 for the correction", "known_error": "Only two deep acceptors' levels were checked, which were 0.06 and 0.13 eV deeper than measured; it binds localised holes less deeply than our study in r²SCAN, by up to 2 eV in the widest gaps."}, "notes": ["Only the nearest neighbours are listed, so longer bonds may be left out.", "The remaining notes are on the crystal's structure and ground state.", "The gap in r²SCAN is typically 20 to 30% too narrow, by our tests."], "caution": "Some of these results are doubtful; see the notes after them.", "structure": {"origin_choice": 2, "cell": {"a": 7.89, "b": 11.363, "c": 20.414}, "sites": [["Ba", "16g", 0.125, 0.125, 0.2938], ["Ba", "16g", 0.125, 0.125, 0.4749], ["Mg", "8a", 0.125, 0.125, 0.125], ["Si", "16e", 0.4671, 0.125, 0.125], ["N", "16f", 0.125, 0.5099, 0.125], ["N", "32h", 0.0855, 0.3705, 0.4431]], "relaxed_in": "r²SCAN", "starting_structure": "a calculated one from the Materials Project"}, "values": {"host_band_gap_eV": 2.56, "stable_charges": [0, -1], "further_charges_may_be_stable": true, "transition_levels": [{"charges": "0/-1", "above_valence_band_eV": null, "below_conduction_band_eV": null}]}, "ground_state": {"method": "r²SCAN", "program": "our DFT code", "energy_above_hull_meV_per_atom": 0, "magnetic_order": "none"}, "notes_on_the_results": {"notes": ["Charges from +1 to −1 were calculated, in a supercell of 78 atoms whose images lie 11.4 Å apart. There, at one mean-value k-point, away from Γ, VASP relaxed ten defect structures with PBEsol, and then, with r²SCAN, the best at each charge that the defect held. A relaxation stops, often at its first step in the second functional, once it is predicted to gain under 4 meV more in the first or 8 meV in the second, and that gain is counted. One that runs out of steps may have up to 50 meV left. The size correction (after Kumagai and Oba) uses a static permittivity of 19 to 26 by axis. Of two sites it is on the one that is lowest at a charge of −1, by 0.35 eV in PBEsol. Its other charges were started only there, and on another site its levels may differ.", "VASP then ran HSE06 on two of the defect's structures and on the perfect cell, with the atoms held. Those are the states that were stable in r²SCAN or might become so, and the hybrid hasn't tested any other charge. The valence-band top is the perfect cell's highest level, moved by r²SCAN's step from its k-point to the true top, and the gap of 2.6 eV is HSE06's by our DFT code.", "A carrier is widely spread in the hybrid. In so small a cell its exchange with itself and the size correction then make its level too deep, so that isn't settled. In our tests such acceptors came out 0.15 to 0.35 eV deeper than measured.", "As the Fermi level rises through the gap, the defect's charge goes from 0 to −1. (0/−1) isn't settled, and came out 0.31 eV above the valence-band top and 2.25 eV below the conduction-band bottom. No positive state was found to be stable in the gap (but no starting structure put a second hole into the first one's distortion).", "Counting from the valence-band top, the study from r²SCAN's energies, in the same gap, has (0/−1) at 0.46 eV. That study's energy at a charge of 0 isn't plain r²SCAN's, whose self-interaction tends to spread a carrier. The trapped hole's energy is taken from its orbital, as calculated in the same structure without that carrier.", "At a charge of −1, it has 8 N at 2.93 to 3.50 Å, 4 Si at 3.42 to 3.54 Å and 3 Ba at 3.51 Å, where Ba had 8 N at 2.83 to 3.33 Å, 4 Si at 3.31 to 3.57 Å and 3 Ba at 3.61 to 3.70 Å. At a charge of 0, with one unpaired electron and 82% of the atoms' spin on two N, it has 8 N at 2.92 to 3.49 Å, 4 Si at 3.38 to 3.55 Å and 3 Ba at 3.50 to 3.57 Å, where Ba had 8 N at 2.83 to 3.33 Å, 4 Si at 3.31 to 3.57 Å and 3 Ba at 3.61 to 3.70 Å.", "At a charge of 0 a carrier has a wide orbital, which in so small a cell gains up to 0.10 eV too much by exchange with itself, so it may be bound that much less. With self-interaction taken out, the study in r²SCAN traps a hole 0.46 eV from the valence-band top, at a charge of 0. Methods can differ by half an eV or more on such a carrier, even on one structure.", "HSE06 often makes so wide a gap too narrow, by a few tenths of an eV or, in the widest, by over 2 eV, so levels may lie further from one edge or both than is given, and one just inside the true gap may be missed."]}, "run_times": {"this_property": ["Our DFT code, r²SCAN single point (26 atoms, 24 k-points): 19 s on 4 vCPUs (AMD EPYC).", "Our DFT code, HSE06 single point with band energies (26 atoms, 24 k-points, bands at 3 k-points): 3.1 min on 16 vCPUs (AMD EPYC).", "Our DFT code, r²SCAN single point with band energies (26 atoms, 63 k-points, bands at 4 k-points): 8 s on 16 vCPUs (AMD EPYC).", "Our DFT code, r²SCAN DFPT Γ-point phonons, permittivity and Born charges with their ground state (26 atoms, 45 k-points, further k-points of its own for the field's response): 74 s on 16 vCPUs (AMD EPYC).", "pydefect, finite-size charge corrections, 18 runs: 2 to 4 s each on 4 vCPUs (AMD EPYC), summing to 46 s.", "Its runs, timed or not, include those on the perfect crystal, and the semilocal search for the defect's structures."]}}